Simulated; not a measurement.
{"material": "amorphous C₅₁H₃₅Si₁₄ at 2.189 g/cm³", "family": "covalent amorphous films", "design": {"base": "C", "second": "Si", "second_percent": 14, "third": "H", "third_percent": 35, "fourth": null, "fourth_percent": 0, "packing": 90}, "nominal_atomic_percent": {"C": 51.0, "H": 35.0, "Si": 14.0}, "method": "One cell of this glass, which learned potentials quenched from the melt and DFT then relaxed. One cell's values scatter about the glass's. Springs hindered gas molecules from forming while it was hot, and where there is Si they also hinder any O from bonding to C or H. The density is an input. So fast a quench leaves far more dangling bonds than a real film has, and the composition may really crystallise or unmix. VASP then calculated the cells in r²SCAN+rVV10 at one k-point, without spin. A cell counts as relaxed if no force is over 0.15 eV/Å. A learned potential proposes how the ions follow a strain or a field, and directions in which it slides are pinned. That can leave one cell's modulus a fifth too high. The moduli are Voigt's averages, an upper bound. Neighbours are counted within 0.4 Å of the sum of their covalent radii but not across four-membered rings, and their means are over the atoms other than hydrogen. The mean bond length averages each kind of bond's median, and leaves out bonds to hydrogen. The formation energy is from the elements' crystals and molecules, whose runs had their own cutoff and k-meshes, with no correction. The electrons' responses are plain r²SCAN's. The spectrum is of independent electrons on a finer mesh, with the empty bands raised by HSE06's shift. The index is at 633 nm, from ε∞ in a finite field, with that spectrum's dispersion. A defect's absorption can pull a cell's index below √ε∞.", "check_against_measurements": {"summary": "Against measurements on deposited films, at their measured densities, this method's mean error, and its root-mean-square error in a change, were: Young's modulus 15% high and 31% (9 cases, and 4 with no value); index 31% high and 76% (10 cases, and 7 with no value); dielectric constant κ 4% low and 23% (13 cases, and 1 with no value). Over amorphous materials of all sorts, they were 1% high and 2% for 50 bond lengths, and 1% high and 13% for 53 coordination numbers. The index did no better than predicting no change. No formation energy or thermal conductivity was compared.", "properties": {"Young's modulus": {"bar": "missed, with an error in a change of 31%, against a bar of 22% and 143% for predicting no change", "least_change_taken_as_resolved": "37%"}, "dielectric constant κ": {"bar": "missed, with an error in a change of 23%, against a bar of 15% and 40% for predicting no change", "least_change_taken_as_resolved": "27%"}, "mean bond length": {"bar": "missed, with an error in a change of 2.7% among films, against a bar of 2% and 22% for predicting no change", "least_change_taken_as_resolved": "4%"}, "mean coordination number": {"bar": "missed, with an error in a change of 13% (15% among films), against a bar of 10% and 69% for predicting no change", "least_change_taken_as_resolved": "17%"}}, "failed": {"refractive index": "an error in a change of 76%, against a bar of 3.5% and 18% for predicting no change"}}, "atoms_in_the_cell": {"C": 67, "H": 46, "Si": 18}, "density_g_per_cm3": 2.189, "youngs_modulus_gpa": 155.588, "mean_coordination": 3.647, "mean_bond_length_angstrom": 1.699, "formation_energy_ev_per_atom": 0.2, "pressure_gpa": 8.342, "bulk_modulus_gpa": 111.335, "shear_modulus_gpa": 61.396, "hse06_gap_between_levels_at_gamma_ev": 0.335, "failures": ["It gave no response to a field. Its gap in r²SCAN is under 0.25 eV, which is too narrow for a finite field."], "structure_from_the_learned_potential": {"cubic_cell_side_angstrom": 10.096, "positions_angstrom": {"C": [[6.832, 4.612, 9.621], [3.083, 9.256, 4.067], [2.718, 0.049, 3.084], [3.778, 6.439, 9.257], [8.749, 7.054, 4.805], [1.196, 1.307, 1.676], [1.805, 9.302, 8.056], [8.852, 1.048, 2.084], [8.934, 9.324, 5.583], [8.465, 3.27, 0.444], [6.155, 7.109, 9.57], [7.787, 1.194, 6.654], [0.474, 4.557, 9.104], [0.411, 8.702, 7.918], [9.461, 7.931, 5.756], [3.239, 6.108, 0.593], [5.12, 0.329, 2.884], [1.701, 2.301, 5.888], [3.715, 4.328, 2.328], [8.332, 9.827, 6.904], [9.219, 9.725, 2.353], [4.072, 8.267, 0.564], [6.02, 5.653, 9.503], [2.258, 1.807, 0.875], [6.245, 8.35, 4.684], [9.152, 5.005, 8.985], [1.795, 6.022, 3.888], [3.69, 4.776, 0.958], [2.989, 3.396, 9.144], [7.145, 8.599, 1.328], [7.578, 1.254, 1.335], [0.706, 3.379, 9.978], [4.202, 4.073, 9.867], [1.412, 0.281, 2.621], [7.675, 5.243, 2.806], [3.882, 7.151, 1.482], [0.352, 7.722, 6.723], [9.536, 9.895, 7.846], [2.215, 1.475, 7.075], [3.782, 0.616, 2.28], [5.045, 2.039, 5.143], [1.221, 6.633, 6.689], [7.238, 8.903, 7.501], [6.672, 5.147, 3.932], [4.256, 7.155, 2.759], [8.291, 8.614, 2.266], [4.692, 5.24, 8.985], [4.717, 7.658, 9.437], [0.166, 7.993, 9.255], [8.229, 4.433, 9.809], [10.0, 1.706, 1.418], [9.72, 4.37, 4.887], [7.347, 2.415, 0.679], [0.766, 5.829, 2.751], [8.569, 1.731, 3.438], [3.567, 1.286, 1.081], [5.1, 1.62, 3.825], [2.228, 10.087, 6.836], [9.761, 2.794, 0.604], [2.139, 3.743, 6.113], [8.385, 2.236, 7.578], [8.589, 5.814, 7.884], [7.096, 7.534, 0.51], [6.032, 6.317, 6.663], [0.376, 9.473, 2.827], [1.97, 2.809, 10.034], [5.346, 1.847, 8.379]], "H": [[5.668, 5.057, 3.528], [1.01, 5.391, 9.609], [7.742, 4.322, 2.237], [0.851, 7.16, 9.395], [2.155, 6.257, 0.7], [7.33, 5.996, 2.109], [6.392, 3.817, 7.264], [0.806, 6.638, 2.022], [1.787, 7.08, 4.151], [1.526, 9.872, 6.03], [0.904, 4.894, 2.2], [2.316, 8.762, 4.637], [1.505, 1.672, 7.891], [10.08, 3.471, 4.393], [2.106, 1.9, 4.952], [0.018, 0.655, 7.522], [4.598, 3.694, 2.394], [9.251, 7.627, 9.366], [9.2, 0.027, 8.86], [3.895, 9.932, 9.017], [4.584, 9.054, 1.08], [8.303, 1.947, 8.617], [0.617, 2.183, 5.834], [8.137, 5.078, 7.206], [6.825, 4.248, 4.54], [0.606, 8.508, 3.257], [2.533, 8.515, 8.279], [9.439, 2.427, 7.374], [8.351, 2.781, 3.293], [7.916, 6.825, 0.597], [7.684, 1.275, 3.878], [4.644, 8.332, 8.584], [9.419, 1.617, 4.106], [0.339, 8.705, 10.066], [3.192, 9.759, 6.459], [7.883, 3.187, 7.466], [8.983, 4.094, 5.63], [9.741, 10.02, 5.329], [6.965, 9.385, 8.451], [3.094, 8.672, 0.284], [8.879, 7.698, 2.17], [8.081, 1.471, 5.647], [2.887, 3.637, 2.564], [4.84, 2.41, 3.14], [9.389, 6.238, 7.314], [1.797, 9.942, 8.943]], "Si": [[5.886, 1.222, 6.645], [4.748, 0.737, 9.778], [5.685, 9.031, 6.366], [1.976, 4.392, 7.888], [5.887, 3.061, 9.73], [4.039, 3.72, 5.594], [2.794, 6.432, 7.621], [3.629, 5.693, 3.751], [3.703, 2.396, 7.779], [7.156, 7.088, 7.9], [9.248, 5.655, 3.686], [6.224, 0.09, 1.344], [4.372, 7.062, 6.087], [7.943, 8.633, 4.152], [6.858, 6.592, 5.08], [4.784, 8.717, 3.673], [5.261, 4.76, 7.192], [1.18, 5.206, 5.45]]}}, "structure_relaxed_by_dft": {"cubic_cell_side_angstrom": 10.096, "positions_angstrom": {"C": [[6.854, 4.637, 9.627], [3.131, 9.296, 4.084], [2.752, 0.053, 3.048], [3.771, 6.432, 9.212], [8.729, 7.011, 4.799], [1.227, 1.353, 1.704], [1.822, 9.252, 8.066], [8.879, 1.049, 2.089], [8.941, 9.29, 5.582], [8.48, 3.316, 0.478], [6.155, 7.117, 9.542], [7.844, 1.206, 6.667], [0.48, 4.596, 9.117], [0.421, 8.664, 7.929], [9.45, 7.876, 5.782], [3.187, 6.151, 0.555], [5.152, 0.397, 2.867], [1.67, 2.252, 5.925], [3.695, 4.439, 2.395], [8.357, 9.823, 6.89], [9.266, 9.708, 2.282], [4.073, 8.295, 0.457], [6.019, 5.664, 9.5], [2.274, 1.847, 0.882], [6.233, 8.353, 4.666], [9.174, 5.032, 8.984], [1.738, 6.092, 3.903], [3.701, 4.838, 0.993], [3.004, 3.437, 9.161], [7.14, 8.617, 1.311], [7.617, 1.27, 1.328], [0.724, 3.439, 10.024], [4.214, 4.093, 9.896], [1.45, 0.272, 2.59], [7.637, 5.223, 2.78], [3.846, 7.217, 1.399], [0.334, 7.661, 6.745], [9.563, 9.872, 7.829], [2.195, 1.452, 7.124], [3.797, 0.627, 2.235], [5.077, 2.056, 5.16], [1.204, 6.548, 6.729], [7.24, 8.926, 7.49], [6.655, 5.114, 3.931], [4.274, 7.274, 2.665], [8.287, 8.621, 2.266], [4.7, 5.237, 8.986], [4.713, 7.654, 9.359], [0.174, 7.98, 9.278], [8.245, 4.46, 9.819], [10.027, 1.763, 1.47], [9.723, 4.316, 4.829], [7.367, 2.442, 0.708], [0.75, 5.858, 2.729], [8.559, 1.651, 3.474], [3.583, 1.306, 1.044], [5.042, 1.641, 3.841], [2.246, 10.063, 6.868], [9.785, 2.853, 0.66], [2.126, 3.706, 6.093], [8.402, 2.21, 7.662], [8.562, 5.769, 7.861], [7.088, 7.558, 0.484], [6.022, 6.328, 6.648], [0.422, 9.431, 2.73], [1.983, 2.855, 10.055], [5.363, 1.857, 8.387]], "H": [[5.645, 4.938, 3.575], [1.061, 5.445, 9.524], [7.706, 4.286, 2.232], [0.917, 7.202, 9.462], [2.094, 6.248, 0.607], [7.284, 5.976, 2.079], [6.392, 3.787, 7.225], [0.776, 6.671, 1.995], [1.594, 7.12, 4.247], [1.559, 9.839, 6.044], [0.947, 4.927, 2.181], [2.361, 8.796, 4.651], [1.488, 1.635, 7.951], [0.03, 3.438, 4.318], [2.052, 1.81, 4.994], [0.053, 0.617, 7.475], [4.498, 3.717, 2.533], [9.282, 7.543, 9.376], [9.241, 0.036, 8.845], [3.957, 9.924, 8.983], [4.641, 9.062, 0.949], [8.263, 1.869, 8.683], [0.578, 2.158, 5.888], [7.925, 5.013, 7.382], [6.885, 4.249, 4.571], [0.681, 8.435, 3.072], [2.54, 8.446, 8.267], [9.468, 2.418, 7.52], [8.284, 2.7, 3.37], [7.909, 6.844, 0.583], [7.696, 1.134, 3.903], [4.655, 8.308, 8.486], [9.423, 1.556, 4.13], [0.284, 8.725, 10.074], [3.229, 9.766, 6.504], [7.892, 3.163, 7.562], [8.995, 4.006, 5.579], [9.766, 9.95, 5.29], [6.99, 9.389, 8.461], [3.107, 8.731, 0.178], [8.847, 7.687, 2.141], [8.174, 1.524, 5.681], [2.756, 3.91, 2.651], [4.527, 2.366, 3.23], [9.285, 6.048, 7.124], [1.833, 9.867, 8.976]], "Si": [[5.943, 1.241, 6.654], [4.766, 0.756, 9.766], [5.695, 9.058, 6.347], [1.959, 4.406, 7.865], [5.911, 3.084, 9.743], [4.038, 3.625, 5.714], [2.832, 6.411, 7.56], [3.601, 5.936, 3.753], [3.706, 2.408, 7.782], [7.18, 7.111, 7.876], [9.225, 5.621, 3.652], [6.254, 0.124, 1.342], [4.39, 7.102, 6.056], [7.947, 8.605, 4.144], [6.85, 6.58, 5.057], [4.825, 8.771, 3.606], [5.288, 4.77, 7.198], [1.164, 5.167, 5.432]]}}, "run_times": ["melt and quenches on learned NEPs in LAMMPS, and an anneal on PET-MAD-S 1.6, 6 runs (131 to 132 atoms): 6,680 to 7,736 s each on 4 vCPUs (AMD EPYC).", "r²SCAN+rVV10 relaxation in VASP, 5 runs (131 to 132 atoms): 404 to 1,200 s each on 16 vCPUs (AMD EPYC, Intel Xeon).", "r²SCAN response to a field in VASP, with no result, 2 runs: 46 to 5,600 s each on 16 vCPUs (AMD EPYC, Intel Xeon).", "r²SCAN+rVV10 elastic constants in VASP, 5 runs (131 to 132 atoms): 619 to 1,639 s each on 16 vCPUs (AMD EPYC, Intel Xeon).", "HSE06 levels in VASP, 4 runs (131 to 132 atoms): 73 to 608 s each on 16 vCPUs (AMD EPYC, Intel Xeon).", "r²SCAN optical spectrum in VASP, 4 runs (131 to 132 atoms): 250 to 465 s each on 16 vCPUs (AMD EPYC, Intel Xeon).", "r²SCAN response to a field in VASP, 2 runs (131 to 132 atoms): 1,689 to 1,692 s each on 16 vCPUs (AMD EPYC).", "r²SCAN+rVV10 force constants in VASP, 2 runs (131 to 132 atoms): 493 to 713 s each on 16 vCPUs (AMD EPYC, Intel Xeon)."]}